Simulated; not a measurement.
{"formula": "Tl3UCl7", "space_group": "P1", "property": "orbital make-up of the electronic states", "method": {"name": "r²SCAN+U (U = 1 eV on uranium), with Löwdin's projections of the states", "program": "dft", "known_error": "We haven't tested it with a U on an f shell, and without a U another choice of orbitals often changes a share by 10 to 60% of itself, and typically moves a centre by 0.1 eV, or by 0.3 for an early metal's d and 0.7 for a metal's p."}, "notes": ["The DFT code projects the states on free atoms' orbitals, made orthogonal by Löwdin's method, and our own script averages over energy, so counts and shares are approximate.", "A shell's centre is the mean energy of the middle 80% of its filled states, over all its element's atoms, and its marks are the means around their 10% and 90% points. Its count includes its share of the bonds, so a formally empty shell has one too.", "Energies are from the valence-band top, and states are counted down to −12 eV, or −17 for Tl 6s, Tl 6p, U 6d and Cl 3p. A shell may have gaps between its marks, so its centre is a mean and needn't be a level. Weight in a distant band can pull a mark far out, and the centre too.", "The U lowers the filled states of the shell that it acts on and raises the empty ones, so these figures depend on its size.", "In reality the 5f states of U are much changed by spin–orbit coupling and by correlation, which are left out, so their figures are only a rough guide.", "The shares of the highest filled and the lowest empty state are means over any states that are degenerate with them. Those within 0.3 eV can differ, since a flatter band nearby can outweigh that state.", "The rest of the states lies in shells that aren't named, such as most elements' outer s, or in no orbital, as between the atoms. Most metals' empty p shells aren't projected on, so their neighbours' counts and shares take in part of that weight.", "The d shell of U is wide enough to take in part of the neighbours' states, so its weight in the filled states can be too high.", "These states are calculated without spin–orbit coupling, which would split Tl 6p.", "The remaining notes are on the crystal's structure and ground state.", "The ground state's moments on uranium are the spins alone, without the orbital moments that spin–orbit coupling brings. The real moments on uranium, and their order, may be quite different, or they may vanish.", "In our tests on UO₂, CeO₂ and CeF₃, the gap in r²SCAN+U was about 1 to 3 eV too narrow (against the measured gaps in Chen and Kaltsoyannis, J. Phys. Chem. C 126, 11426, 2022; Lukens et al., Chemical Science, 2023; and Itoh et al., Journal of Luminescence, 2009).", "With spin–orbit coupling a gap in r²SCAN+U is usually too narrow, so it needn't be nearer the real one than the gap without.", "r²SCAN+U can choose the wrong magnetic order, or give one to a crystal that really has none."], "caution": "The crystal's structure or ground state is in some doubt; see the notes after the results.", "structure": {"cell": {"a": 7.229, "b": 7.236, "c": 8.265, "alpha": 110.21, "beta": 112.94, "gamma": 97.58}, "sites": [["Tl", "1a", 0, 0, 0], ["Tl", "1a", 0.1228, 0.7182, 0.4065], ["Tl", "1a", 0.7077, 0.273, 0.4064], ["U", "1a", 0.4176, 0.44, 0.8517], ["Cl", "1a", 0.051, 0.1132, 0.6819], ["Cl", "1a", 0.1335, 0.6357, 0.7722], ["Cl", "1a", 0.3561, 0.4394, 0.1513], ["Cl", "1a", 0.3659, 0.1347, 0.4916], ["Cl", "1a", 0.5705, 0.6361, 0.6824], ["Cl", "1a", 0.7008, 0.8063, 0.1549], ["Cl", "1a", 0.727, 0.2924, 0.9891]], "relaxed_in": "r²SCAN+U (U = 1 eV on uranium)", "starting_structure": "a calculated one from the Alexandria database"}, "values": {"filled_shells": {"Tl 6s": {"electrons_per_atom": 1.9, "centre_eV": -3.39, "lower_mark_eV": -4.8, "upper_mark_eV": -0.8}, "Tl 6p": {"electrons_per_atom": 0.7, "centre_eV": null, "lower_mark_eV": null, "upper_mark_eV": -1.3}, "U 6d": {"electrons_per_atom": 2.1, "centre_eV": null, "lower_mark_eV": null, "upper_mark_eV": -2.2}, "U 5f": {"electrons_per_atom": 2.7, "centre_eV": -0.78, "lower_mark_eV": -2.4, "upper_mark_eV": -0.1}, "Cl 3p": {"electrons_per_atom": 5.4, "centre_eV": -2.2, "lower_mark_eV": -3.7, "upper_mark_eV": -1.0}}, "shares_within_0.3_eV_of_the_valence_band_top_percent": {"U 5f": 76, "Cl 3p": 19, "Tl 6s": 2, "Tl 6p": 1, "the rest": 1}, "shares_within_0.3_eV_of_the_conduction_band_bottom_percent": {"U 5f": 90, "Cl 3p": 8, "Tl 6p": 1, "the rest": 1}, "shares_of_the_highest_filled_state_percent": {"U 5f": 58, "Cl 3p": 32, "Tl 6s": 9, "Tl 6p": 1, "the rest": 1}, "shares_of_the_lowest_empty_state_percent": {"U 5f": 89, "Cl 3p": 7, "Tl 6p": 1, "the rest": 2}, "other_spins_edge_below_the_valence_band_top_eV": 0.61, "other_spins_edge_above_the_conduction_band_bottom_eV": 1.04, "top_and_bottom_have_opposite_spins": false}, "ground_state": {"method": "r²SCAN+U", "program": "dft", "energy_above_hull_meV_per_atom": 21, "magnetic_order": "ferromagnetic", "kind_of_order_is_decided_in_this_method": false}, "notes_on_the_results": {"notes": ["Part of Tl 6p lies far down, among the s bands, which pull its lower mark down to −14.4 eV, and can pull its centre too, which comes out at −4.66 eV, so neither is given as a value.", "Part of U 6d lies far down, among the s bands, which pull its lower mark down to −14.5 eV, and can pull its centre too, which comes out at −5.15 eV, so neither is given as a value.", "The remaining notes are on the crystal's structure and ground state.", "The crystal's relaxation began in space group Cm with 11 atoms in the primitive cell, and didn't keep that symmetry.", "Started from a learned potential's guess instead, DFT relaxes the crystal into another form, with space group Cm and 33.33 Å³ per atom, which is 9 meV per atom lower, and which the energy above the hull doesn't count.", "The magnetic order is undecided, since the lowest states are too close to rank with confidence. The spins lie 7.2 Å or more apart and hardly couple, so they would be paramagnetic at all but the lowest temperatures.", "The gap depends on the order: in r²SCAN+U and on the same k-points, another state, with opposed spins and no net moment, has a gap that is 0.11 eV wider.", "The electrons with a U may settle in several states, and this is the lowest that a search found in this cell. An order of f orbitals can distort a crystal far more here than it really does."]}, "run_times": {"this_property": ["r²SCAN+U single point with density of states (11 atoms, 4×4×4 k-mesh, 648-point k-mesh for the density of states, spin-polarised): 4.2 min on 16 vCPUs (Intel Xeon)."]}}